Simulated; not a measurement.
{"material": "amorphous Fe₆₅P₁₈Sc₁₁C₆", "nominal_atomic_percent": {"C": 6.0, "Fe": 65.0, "P": 18.0, "Sc": 11.0}, "how_its_cells_were_made": "The learned potential PET-OMat-S 1.0 cooled 4 melts of about 100 atoms (starting temperature 2500 to 2700 K) at 69 to 75 K/ps, with its pressure corrected to DFT's, to 45% of their starting temperature, and then to 300 K in a few ps. VASP, in r²SCAN at one k-point, with collinear spin from a ferromagnetic start, then relaxed each glass's atoms and volume at 0 K. So fast a quench leaves more disorder than a real glass has, and the composition may really crystallise or unmix.", "cell": "Number 1 of 4. One cell's values scatter about the glass's.", "atoms_in_the_cell": {"C": 6, "Fe": 63, "P": 17, "Sc": 11}, "structure": {"method": "A learned potential's quench, relaxed in r²SCAN by VASP.", "cubic_cell_side_angstrom": 10.707, "positions_angstrom": {"C": [[0.79, 0.13, 2.98], [0.62, 9.92, 8.8], [1.31, 5.08, 0.11], [2.99, 8.58, 1.13], [1.68, 8.46, 4.18], [3.66, 0.32, 5.03]], "Fe": [[5.83, 0.33, 0.7], [0.85, 1.01, 9.9], [2.19, 3.15, 3.18], [4.28, 4.52, 3.53], [10.53, 1.77, 3.16], [1.0, 5.37, 2.49], [7.2, 9.49, 2.19], [8.07, 7.45, 5.95], [3.44, 10.46, 0.65], [0.02, 3.87, 9.62], [2.41, 0.37, 6.53], [2.58, 10.54, 8.92], [3.27, 2.04, 10.22], [9.21, 1.91, 9.33], [5.04, 0.04, 6.25], [5.98, 7.94, 3.59], [9.16, 8.46, 1.33], [4.41, 3.38, 8.19], [3.27, 4.63, 1.23], [2.21, 6.77, 0.63], [4.71, 6.24, 0.07], [8.68, 3.22, 5.01], [6.52, 2.64, 10.39], [1.33, 3.3, 0.95], [7.81, 7.47, 8.44], [1.61, 2.46, 8.03], [5.13, 8.53, 1.02], [0.41, 4.35, 6.64], [4.17, 8.72, 7.62], [9.91, 5.76, 4.6], [7.33, 9.79, 4.65], [10.52, 6.25, 0.5], [5.84, 4.15, 1.61], [1.74, 8.93, 7.37], [8.03, 1.15, 3.37], [9.4, 10.05, 9.49], [8.08, 5.12, 6.77], [0.15, 0.46, 7.46], [2.08, 9.49, 2.61], [2.6, 4.38, 9.56], [1.08, 7.28, 5.54], [1.72, 1.08, 1.54], [6.3, 3.03, 3.89], [6.01, 7.01, 7.07], [9.7, 10.03, 3.09], [0.33, 7.69, 3.0], [4.14, 6.09, 8.47], [2.24, 0.91, 3.99], [3.41, 8.31, 9.87], [0.69, 2.07, 5.54], [4.12, 2.26, 1.83], [9.14, 0.85, 5.47], [3.17, 9.17, 5.13], [8.52, 7.93, 3.64], [6.5, 5.15, 8.71], [3.43, 6.86, 6.16], [0.68, 10.01, 4.93], [8.56, 0.47, 0.99], [2.17, 5.0, 4.95], [5.09, 10.24, 9.3], [9.32, 5.73, 8.85], [10.07, 8.52, 7.7], [7.3, 9.11, 10.37]], "P": [[9.72, 2.54, 7.19], [2.81, 4.65, 7.15], [9.36, 9.3, 5.58], [5.4, 6.28, 2.2], [10.02, 6.43, 6.77], [9.32, 6.22, 2.42], [6.69, 1.22, 5.3], [6.57, 2.03, 1.9], [4.16, 1.24, 7.93], [4.82, 4.11, 10.19], [5.41, 8.62, 5.61], [0.2, 3.83, 4.17], [9.44, 7.79, 9.91], [5.69, 7.78, 9.31], [10.3, 1.94, 0.74], [8.27, 4.01, 9.82], [7.3, 0.6, 9.53]], "Sc": [[5.35, 4.78, 6.14], [4.99, 10.68, 3.31], [6.97, 2.44, 7.57], [3.78, 2.52, 5.5], [8.8, 3.66, 1.86], [1.3, 6.52, 8.65], [0.85, 9.14, 0.26], [3.18, 7.1, 3.16], [7.33, 9.85, 7.38], [7.47, 6.43, 0.51], [7.23, 5.52, 3.91]]}}, "density": {"method": "The volume that VASP's r²SCAN gave after the learned potential's quench.", "known_error": "Against 31 measured amorphous metals it was 3% high on average, and its root-mean-square error in a change was 9%.", "g_per_cm3": 6.24}}